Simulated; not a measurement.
{"formula": "Ti3NbV2(PO4)6", "space_group": "R3", "property": "altermagnetism and spin splitting", "method": {"name": "r²SCAN+U (U = 1.4 eV on Ti and 1 eV on V)", "program": "dft", "known_error": "Its classing of a given order agreed with a second analysis for all 137 antiferromagnets in our tests, so it is as sure as the calculated order and structure."}, "notes": ["These values belong to the calculated collinear order, which may well not be the real one, and another order would have others.", "The remaining notes are on the crystal's structure and ground state.", "In our tests on oxides, the gap in r²SCAN with a U missed measured ones by 0.5 eV on average, and was about as often too wide as too narrow.", "r²SCAN+U can choose the wrong magnetic order, or give one to a crystal that really has none."], "caution": "The crystal's structure or ground state is in some doubt; see the notes after the results.", "structure": {"cell": {"a": 8.713, "c": 20.667}, "sites": [["Ti", "3a", 0, 0, 0], ["Ti", "3a", 0, 0, 0.2133], ["Ti", "3a", 0, 0, 0.4976], ["Nb", "3a", 0, 0, 0.7119], ["V", "3a", 0, 0, 0.3564], ["V", "3a", 0, 0, 0.8581], ["P", "9b", -0.0004, 0.7029, 0.6033], ["P", "9b", 0.0008, 0.294, 0.1062], ["O", "9b", 0.01, 0.8166, 0.6639], ["O", "9b", -0.001, 0.2002, 0.1679], ["O", "9b", 0.0215, 0.8327, 0.2816], ["O", "9b", 0.0126, 0.18, 0.7786], ["O", "9b", 0.1417, 0.4616, 0.7121], ["O", "9b", 0.1397, 0.6744, 0.2106], ["O", "9b", 0.1647, 0.6834, 0.5987], ["O", "9b", 0.1633, 0.4808, 0.0984]], "relaxed_in": "r²SCAN+U (U = 1.4 eV on Ti and 1 eV on V)", "starting_structure": "a calculated one from the Materials Project"}, "values": {"is_altermagnet": false, "largest_spin_moment_within_a_sphere_μB": 2.33}, "ground_state": {"method": "r²SCAN+U", "program": "dft", "energy_above_hull_meV_per_atom": 23, "magnetic_order": "antiferromagnetic", "kind_of_order_is_decided_in_this_method": false}, "notes_on_the_results": {"notes": ["In the calculated order, spins are opposed in all of the Ti3–V1 pairs at 2.92 Å and in all of the Ti1–V2 pairs at 2.93 Å. An element's sites are numbered as they come in the structure. The real crystal's pattern can be another.", "It isn't an altermagnet, since a translation takes one spin's atoms to the other's, which makes the two spins' bands the same at every k-point. None of the orders that were searched is one.", "The remaining notes are on the crystal's structure and ground state.", "The magnetic order is undecided, since the states that were compared may fill their orbitals differently.", "The pattern of the opposed spins is in doubt, since the order that was lowest in rougher runs seems to lack a change of structure by which the ground state gained.", "Against the structure on which the magnetic orders were first compared, the lowest one's relaxation shifts atoms by up to 0.13 Å."]}}